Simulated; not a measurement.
{"formula": "Nd4Ge3S12", "space_group": "R3c", "property": "band gap under pressure", "method": {"name": "r²SCAN, from cells of slightly less and more volume with the shape and atoms relaxed, at 0 K", "program": "our DFT code", "known_error": "In our tests of r²SCAN on nine mostly stiff crystals without moments, the gap's dE/d ln V was on average 1.0 eV from the measured one and its dE/dP 7 meV per GPa, though a soft crystal's error per GPa can be many times that; none of those tests used our PAW files with 4f in the core."}, "notes": ["With 4f held in the core, the band edges are those of the other electrons, and the real crystal may have a 4f level between them.", "The remaining notes are on the crystal's structure and ground state.", "Nd is calculated as trivalent, with its 4f electrons held in the core, so their moment and levels are left out. Its PAW file is pslibrary's, regenerated with an added f projector that was set by agreement with VASP.", "The gap in r²SCAN is usually too narrow, but the 4f levels that are left out, above all Pr's and Tb's, can really lie inside a wide gap, and make the real one narrower still."], "caution": "Some of these results are doubtful; see the notes after them.", "structure": {"cell": {"a": 19.434, "c": 7.998}, "sites": [["Nd", "6a", 0, 0, 0], ["Nd", "18b", 0.0051, 0.2334, 0.2116], ["Ge", "18b", 0.1466, 0.4675, 0.3268], ["S", "18b", 0.0635, 0.3933, 0.526], ["S", "18b", 0.0872, 0.2016, 0.5034], ["S", "18b", 0.1237, 0.0609, 0.25], ["S", "18b", 0.1527, 0.3792, 0.1643]], "relaxed_in": "r²SCAN", "starting_structure": "a calculated one from the Materials Project"}, "values": {"gap_slope_with_pressure_meV_per_GPa": -9.7, "gap_slope_with_log_volume_eV": 0.54, "least_direct_gap_slope_with_log_volume_eV": -0.12, "hydrostatic_bulk_modulus_GPa": 55.5}, "ground_state": {"method": "r²SCAN", "program": "our DFT code", "energy_above_hull_meV_per_atom": 0, "band_gap_eV": 2.38, "magnetic_order_without_4f_moments": "none"}, "notes_on_the_results": {"notes": ["With 2% less and more volume (steps of 0.02 in ln V), and the shape and atoms relaxed, the pressure changes by +1.16 and −1.06 GPa, which is a bulk modulus of 55.5 GPa. Each 1% of volume changes a by 0.36% and c by 0.28%.", "The r²SCAN gap changes by −13 meV when squeezed and by +9 meV when stretched, so dE/d ln V is 0.54 eV and dE/dP is −9.7 meV per GPa.", "The least direct gap changes by 0 meV when squeezed and by −4 meV when stretched, so its dE/d ln V is −0.12 eV and its dE/dP is 2.1 meV per GPa. The two sides differ, so that slope is rough.", "A slope of under 1 eV in the volume is within the method's error, so even its sign is unsure."]}, "run_times": {"this_property": ["Our DFT code, r²SCAN relaxation in a fixed cell, 5 runs (38 atoms, 54 k-points): from 27 s (1 step) to 1.8 min (6 steps) on 16 vCPUs, summing to 6.0 min.", "Our DFT code, r²SCAN single point with band energies, 3 runs (38 atoms, 3×3×3 k-mesh, bands at 19 k-points): 21 to 48 s each on 16 vCPUs (AMD EPYC), summing to 95 s.", "Together these used 2.0 vCPU-hours."]}}